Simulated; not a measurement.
{"material": "amorphous ZrSiO₄", "defect": "Ge in place of Si", "method": "These results are calculated by density functional theory, in the hybrid HSE06 unless a key names another functional. The film is modelled by 6 periodic cells, with no surface, which were chosen from 8 for a low energy, a wide gap and few dangling bonds. First the learned potential PET-MAD-S 1.6 quenched them from the melt at about 70 K/ps, with springs to keep hot anions from pairing. r²SCAN then aged each by keeping whichever of over 100 local disturbances lowered it, and r²SCAN+rVV10 relaxed it to zero stress. Plain r²SCAN then relaxed its atoms once more. Each site is a random Si atom of a cell. The film only relaxes about the defect, and isn't melted or annealed with it, so an impurity that was there during growth may be bonded otherwise. Our plane-wave PAW DFT code relaxed each charge at fixed volume and spin, first in r²SCAN (500 eV) from distorted starts and from the neighbouring charges' structures, and then in HSE06 (450 eV) from the best of those, at Γ. Spin–orbit coupling and zero-point motion are left out. Charged cells have Kumagai and Oba's correction, and vertical levels that of Gake et al., both in our own code, with the film's dielectric constants from perturbation theory in r²SCAN, at Γ in one to three of its cells.", "known_error": "In our tests, mostly on vacancies, H and main-group guests in oxides and nitrides, a site's thermodynamic level in HSE06 moved by 0.05 eV in VASP at the same structures (root mean square), by 0.2 in a cell four times as large, and by 0.2 with 60% more starts, which moved a mean of six sites by 0.1. Most hardly moved, and a few by 1 eV or more. Those starts moved HSE06's vertical levels by 0.4 eV, and formation energies in both HSE06 and r²SCAN by 0.2, apart from two sites in Si₃N₄. Where we compared them, HSE06's gaps of such cells lay from about 1.5 eV under measured ones (SiO₂ and AlN) to about 1 over (Nb₂O₅), so whether a level near an edge is in a real film's gap isn't settled.", "check_against_measurements": "In HSE06, eleven vertical levels in amorphous oxides were 0.9 eV from measured absorption, photoemission and detrapping energies (root mean square), which misses our bar of 0.6, though an absorption also has the attraction that these leave out. The error in a change was 1.2 eV, against 2.1 for predicting none. HSE06's thermodynamic levels in two silicate glasses failed against redox potentials in melts: under 80% of pairs were in order, and changes were worse than predicting none. A melt compensates each charge and these cells don't, and the errors follow the defect's charge, by about 1 eV for each unit.", "definitions": "A level is the Fermi level at which two relaxed charges are equal in energy, whatever barrier lies between them. A vertical level keeps the atoms of its first charge, and has no attraction between electron and hole. Each method's edges are its own highest filled and lowest empty levels of the same cell with nothing added. They can be tail states, and they and the film's own traps can lie on the miscoordinated atoms that a fast quench leaves. U is the level at which a charge gains an electron less that at which it loses one. It is given only at sites where every carrier is on or beside the defect, and the spin on the Ge changes in both steps with no bond between anions made or broken, so its mean needn't be the difference of the mean levels. A carrier counts as spread if under about half of it lies in a sphere of 15 atoms' volume. So small a cell can't hold a shallow, hydrogen-like state. A state with no unpaired electron is spin-restricted. Each method has its own state of each charge, which is the lowest that it found, except that one with a spread carrier has to be 0.7 eV lower to count, and one with a carrier trapped elsewhere 0.5 eV. Charges that weren't tried can be lower, as the film itself can trap further carriers. A bond is any contact within 0.45 Å of the covalent radii's sum that no third atom bridges at over 80°. Formation energies have the Fermi level at the method's own valence edge, and exchange atoms with Ge and Si. They leave out what the glass itself gained, where undoing the defect shows a gain. If the Ge held all the change, its formal valence would be the charge plus 4.", "charges_tried": ["+1", "0", "−1", "−2"], "sites": 6, "levels": [{"charges": "+1/0", "above_valence_edge_in_hse06_ev": {"mean": 0.73, "standard_deviation": 0.28, "sites": 6}, "below_conduction_edge_in_hse06_ev": {"mean": 4.83, "standard_deviation": 0.31, "sites": 6}, "above_valence_edge_by_site_in_hse06_ev": [1.23, 0.52, 0.69, 0.83, 0.43, 0.69], "above_valence_edge_where_all_carriers_are_on_or_beside_the_defect_in_hse06_ev": {"mean": 0.55, "standard_deviation": 0.14, "sites": 3}, "above_valence_edge_in_r2scan_ev": {"mean": 0.1, "standard_deviation": 0.22, "sites": 6}, "notes_on_hse06": ["At 3 of the 6 sites a carrier lies mainly on the film's atoms beyond the defect's first neighbours at charge +1, in a trap that the film has anyway or that the defect made.", "At 3 of the 6 sites the spin changes on the atoms beside the Ge, and hardly on the Ge itself."]}, {"charges": "0/−1", "above_valence_edge_in_hse06_ev": {"mean": 5.09, "standard_deviation": 0.2, "sites": 6}, "below_conduction_edge_in_hse06_ev": {"mean": 0.48, "standard_deviation": 0.25, "sites": 6}, "above_valence_edge_by_site_in_hse06_ev": [5.03, 5.06, 4.82, 5.16, 5.43, 5.05], "above_valence_edge_in_r2scan_ev": {"mean": 4.11, "standard_deviation": 0.2, "sites": 6}}, {"charges": "−1/−2", "above_valence_edge_in_hse06_ev": {"mean": 3.39, "standard_deviation": 0.35, "sites": 6}, "below_conduction_edge_in_hse06_ev": {"mean": 2.18, "standard_deviation": 0.37, "sites": 6}, "above_valence_edge_by_site_in_hse06_ev": [3.0, 3.25, 3.07, 3.51, 3.6, 3.91], "above_valence_edge_in_r2scan_ev": {"mean": 2.58, "standard_deviation": 0.33, "sites": 6}}, {"charges": "0/−2", "above_valence_edge_in_hse06_ev": {"mean": 4.24, "standard_deviation": 0.24, "sites": 6}, "below_conduction_edge_in_hse06_ev": {"mean": 1.33, "standard_deviation": 0.27, "sites": 6}, "above_valence_edge_by_site_in_hse06_ev": [4.02, 4.16, 3.95, 4.33, 4.52, 4.48], "above_valence_edge_in_r2scan_ev": {"mean": 3.35, "standard_deviation": 0.23, "sites": 6}}], "vertical_levels": [{"from_charge": "+1", "to_charge": "0", "above_valence_edge_in_hse06_ev": {"mean": 2.42, "standard_deviation": 0.36, "sites": 3}, "below_conduction_edge_in_hse06_ev": {"mean": 3.18, "standard_deviation": 0.35, "sites": 3}, "above_valence_edge_by_site_in_hse06_ev": [null, 2.44, null, null, 2.05, 2.78], "notes_on_hse06": ["At 3 of the 6 sites there is no value, as a carrier lay away from the defect, the orbital nearest the gap wasn't the defect's, the changed state wasn't found on it, or a calculation failed. The mean leaves such sites out."]}, {"from_charge": "−1", "to_charge": "0", "above_valence_edge_in_hse06_ev": {"mean": 1.97, "standard_deviation": 0.63, "sites": 6}, "below_conduction_edge_in_hse06_ev": {"mean": 3.6, "standard_deviation": 0.68, "sites": 6}, "above_valence_edge_by_site_in_hse06_ev": [1.02, 1.39, 2.52, 2.55, 2.3, 2.0]}, {"from_charge": "−1", "to_charge": "−2", "above_valence_edge_in_hse06_ev": {"mean": 5.4, "standard_deviation": 0.51, "sites": 6}, "below_conduction_edge_in_hse06_ev": {"mean": 0.16, "standard_deviation": 0.55, "sites": 6}, "above_valence_edge_by_site_in_hse06_ev": [4.72, 4.77, 5.74, 5.87, 5.67, 5.64], "notes_on_hse06": ["At 3 of the 6 sites it lies within the conduction band."]}, {"from_charge": "−2", "to_charge": "−1", "above_valence_edge_in_hse06_ev": {"mean": 1.72, "standard_deviation": 0.46, "sites": 6}, "below_conduction_edge_in_hse06_ev": {"mean": 3.85, "standard_deviation": 0.49, "sites": 6}, "above_valence_edge_by_site_in_hse06_ev": [1.49, 1.46, 1.07, 2.08, 1.92, 2.3]}], "u_by_charge_in_hse06_ev": {"−1": {"mean": -1.7, "standard_deviation": 0.3, "sites": 6}}, "states_in_hse06": [{"charge": "+1", "sites_by_where_its_carriers_lie": {"some trapped elsewhere in the film": 3, "on or beside the defect": 3}, "sites_where_it_is_the_lowest_of_the_charges_tried_somewhere_in_the_gap": 6, "sites_by_unpaired_electrons": {"1": 6}, "sites_by_element_with_most_spin": {"O": 6}, "the_guests_spin_and_bonds_are_of": "the 3 of these sites with no carrier elsewhere", "spin_on_the_added_Ge_where_the_state_has_unpaired_electrons": {"mean": 0.0, "standard_deviation": 0.0, "sites": 3}, "bonds_of_the_added_Ge": {"O": {"mean_number": 4.3, "mean_length_angstrom": 1.79}}, "formation_energy_in_r2scan_ev": {"mean": 3.58, "standard_deviation": 0.24, "sites": 6}}, {"charge": "0", "sites_where_it_is_the_lowest_of_the_charges_tried_somewhere_in_the_gap": 6, "sites_by_unpaired_electrons": {"0": 6}, "bonds_of_the_added_Ge": {"O": {"mean_number": 4.0, "mean_length_angstrom": 1.75}}, "formation_energy_in_r2scan_ev": {"mean": 3.68, "standard_deviation": 0.13, "sites": 6}}, {"charge": "−1", "sites_by_where_its_carriers_lie": {"on or beside the defect": 6}, "sites_where_it_is_the_lowest_of_the_charges_tried_somewhere_in_the_gap": 0, "sites_by_unpaired_electrons": {"1": 6}, "sites_by_element_with_most_spin": {"Ge": 6}, "spin_on_the_added_Ge_where_the_state_has_unpaired_electrons": {"mean": 0.49, "standard_deviation": 0.05, "sites": 6}, "bonds_of_the_added_Ge": {"O": {"mean_number": 3.5, "mean_length_angstrom": 1.84}}, "formation_energy_in_r2scan_ev": {"mean": 7.79, "standard_deviation": 0.19, "sites": 6}}, {"charge": "−2", "sites_by_where_its_carriers_lie": {"on or beside the defect": 6}, "sites_where_it_is_the_lowest_of_the_charges_tried_somewhere_in_the_gap": 6, "sites_by_unpaired_electrons": {"0": 6}, "bonds_of_the_added_Ge": {"O": {"mean_number": 3.0, "mean_length_angstrom": 1.9}, "Zr": {"mean_number": 0.3, "mean_length_angstrom": 2.88}}, "formation_energy_in_r2scan_ev": {"mean": 10.37, "standard_deviation": 0.43, "sites": 6}}], "film": {"cells": 6, "atoms_in_a_cell": {"O": 72, "Si": 18, "Zr": 18}, "atoms_of_all_its_cells_by_number_of_bonds_in_r2scan": {"O": {"2": 202, "3": 216, "4": 14}, "Si": {"4": 105, "5": 3}, "Zr": {"5": 14, "6": 57, "7": 35, "8": 2}}, "density_in_r2scan_rvv10_g_per_cm3": 3.78, "static_dielectric_constant_in_r2scan": 10.42, "electronic_dielectric_constant_in_r2scan": 3.32, "gap_in_hse06_ev": 5.57, "gap_in_r2scan_ev": 4.33, "cells_found_to_trap_one_hole_stably_with_nothing_added_in_hse06": "6 of 6", "level_of_that_hole_above_valence_edge_in_hse06_ev": {"mean": 0.85, "standard_deviation": 0.1, "sites": 6}, "cells_found_to_trap_one_electron_stably_with_nothing_added_in_hse06": "6 of 6", "level_of_that_electron_above_valence_edge_in_hse06_ev": {"mean": 5.01, "standard_deviation": 0.16, "sites": 6}}, "run_times": ["a batch of r²SCAN relaxations in our DFT code, 110 runs (108 atoms): 12 to 938 s each on 16 vCPUs (AMD EPYC).", "a batch of HSE06 relaxations in our DFT code, 42 runs (108 atoms): 41 to 1,206 s each on 16 vCPUs (AMD EPYC).", "a batch of HSE06 single points in our DFT code, 6 runs (108 atoms): 136 to 205 s each on 16 vCPUs (AMD EPYC)."]}